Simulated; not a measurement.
{"formula": "BaSm2PdO5", "space_group": "P4/mbm", "property": "infrared spectrum", "method": {"name": "r²SCAN, from the harmonic vibrations at Γ and the Born charges", "program": "our DFT code", "known_error": "In our tests of r²SCAN on 200 measured infrared and Raman lines of 41 crystals, half of the frequencies were within 1.6% and nine in ten within 7%, soft ones worst, but no intensity was compared with a measurement; none of those tests used our PAW files with 4f in the core."}, "notes": ["By symmetry, the optical modes are 3A1g + 2B1g + 3B2g + 4Eg, seen in Raman spectra alone; 5A2u + 10Eu, seen in infrared spectra alone; and 3A1u + 2A2g + 4B1u + B2u, seen in neither.", "Only a few kinds of bond are examined in naming a mode's motion, so it may also stretch others.", "The lines are at their harmonic, transverse frequencies. Stability away from Γ wasn't calculated. Intensities are areas, averaged over directions and for a mole of the formula as it's written. A relative one has the largest as 100, and is null where symmetry forbids the line. Brackets give the direction of the field that is absorbed. Only the main shares of the kinetic energy are given.", "The remaining notes are on the crystal's structure and ground state.", "Sm is calculated as trivalent, with its 4f electrons held in the core, so their moment and levels are left out. Its PAW file is pslibrary's, regenerated with an added f projector that was set by agreement with VASP.", "Sm's empty 4f level may really lie below the conduction band, and narrow the gap.", "The gap in r²SCAN is usually too narrow, unless a real 4f level lies inside it."], "caution": "Some of these results are doubtful; see the notes after them.", "structure": {"cell": {"a": 6.665, "c": 5.894}, "sites": [["Ba", "2a", 0, 0, 0], ["Sm", "4h", 0.1727, 0.6727, 0.5], ["Pd", "2d", 0, 0.5, 0], ["O", "2b", 0, 0, 0.5], ["O", "8k", 0.3592, 0.8592, 0.2534]], "relaxed_in": "r²SCAN", "starting_structure": "a measured one from the Crystallography Open Database"}, "values": {"infrared_active_lines": 15, "strongest_line_cm-1": 591, "its_intensity_km_per_mol": 1455, "total_intensity_km_per_mol": 7084, "highest_polar_longitudinal_frequency_cm-1": 696, "lines": [{"frequency_cm-1": 81, "symmetry": "B1g", "relative_intensity": null, "raman_active": true, "kinetic_energy": "Sm 100%"}, {"frequency_cm-1": 84, "symmetry": "A1u", "relative_intensity": null, "raman_active": false, "kinetic_energy": "Ba 99%"}, {"frequency_cm-1": 89, "symmetry": "A2u (∥ c)", "relative_intensity": 15, "raman_active": false, "kinetic_energy": "Ba 73%"}, {"frequency_cm-1": 89, "symmetry": "Eu (⊥ c)", "relative_intensity": 0, "raman_active": false, "kinetic_energy": "Ba 90%"}, {"frequency_cm-1": 94, "symmetry": "Eu (⊥ c)", "relative_intensity": 2, "raman_active": false, "kinetic_energy": "Ba 73%, Sm 25%"}, {"frequency_cm-1": 114, "symmetry": "B1u", "relative_intensity": null, "raman_active": false, "kinetic_energy": "Sm 99%"}, {"frequency_cm-1": 118, "symmetry": "Eg", "relative_intensity": null, "raman_active": true, "kinetic_energy": "Sm 89%"}, {"frequency_cm-1": 129, "symmetry": "Eu (⊥ c)", "relative_intensity": 40, "raman_active": false, "kinetic_energy": "Pd 63%", "motion": "shifts PdO₄ groups"}, {"frequency_cm-1": 134, "symmetry": "A1u", "relative_intensity": null, "raman_active": false, "kinetic_energy": "O 100%"}, {"frequency_cm-1": 152, "symmetry": "Eu (⊥ c)", "relative_intensity": 11, "raman_active": false, "kinetic_energy": "Sm 68%, Pd 24%"}, {"frequency_cm-1": 158, "symmetry": "A1g", "relative_intensity": null, "raman_active": true, "kinetic_energy": "Sm 100%"}, {"frequency_cm-1": 165, "symmetry": "A2g", "relative_intensity": null, "raman_active": false, "kinetic_energy": "Sm 84%, O 16%"}, {"frequency_cm-1": 170, "symmetry": "B1u", "relative_intensity": null, "raman_active": false, "kinetic_energy": "Pd 72%, O 27%", "motion": "shifts PdO₄ groups"}, {"frequency_cm-1": 170, "symmetry": "Eg", "relative_intensity": null, "raman_active": true, "kinetic_energy": "O 90%", "motion": "turns PdO₄ groups"}, {"frequency_cm-1": 190, "symmetry": "Eu (⊥ c)", "relative_intensity": 23, "raman_active": false, "kinetic_energy": "Pd 40%, Sm 37%, O 19%", "motion": "shifts PdO₄ groups"}, {"frequency_cm-1": 204, "symmetry": "A2u (∥ c)", "relative_intensity": 10, "raman_active": false, "kinetic_energy": "Pd 36%, O 32%, Sm 30%"}, {"frequency_cm-1": 227, "symmetry": "B1g", "relative_intensity": null, "raman_active": true, "kinetic_energy": "O 100%", "motion": "turns PdO₄ groups"}, {"frequency_cm-1": 231, "symmetry": "Eu (⊥ c)", "relative_intensity": 95, "raman_active": false, "kinetic_energy": "O 77%, Pd 19%", "motion": "bends PdO₄ groups"}, {"frequency_cm-1": 232, "symmetry": "B2g", "relative_intensity": null, "raman_active": true, "kinetic_energy": "Sm 98%"}, {"frequency_cm-1": 238, "symmetry": "B2u", "relative_intensity": null, "raman_active": false, "kinetic_energy": "O 100%", "motion": "bends PdO₄ groups"}, {"frequency_cm-1": 246, "symmetry": "Eg", "relative_intensity": null, "raman_active": true, "kinetic_energy": "O 100%", "motion": "turns PdO₄ groups"}, {"frequency_cm-1": 272, "symmetry": "A2u (∥ c)", "relative_intensity": 38, "raman_active": false, "kinetic_energy": "O 78%, Sm 17%"}, {"frequency_cm-1": 293, "symmetry": "A2g", "relative_intensity": null, "raman_active": false, "kinetic_energy": "O 84%, Sm 16%", "motion": "turns PdO₄ groups"}, {"frequency_cm-1": 326, "symmetry": "Eu (⊥ c)", "relative_intensity": 0, "raman_active": false, "kinetic_energy": "O 92%", "motion": "bends PdO₄ groups"}, {"frequency_cm-1": 337, "symmetry": "Eu (⊥ c)", "relative_intensity": 53, "raman_active": false, "kinetic_energy": "O 89%", "motion": "stretches Sm–O"}, {"frequency_cm-1": 353, "symmetry": "A1u", "relative_intensity": null, "raman_active": false, "kinetic_energy": "O 99%"}, {"frequency_cm-1": 356, "symmetry": "B1u", "relative_intensity": null, "raman_active": false, "kinetic_energy": "O 86%", "motion": "bends PdO₄ groups"}, {"frequency_cm-1": 358, "symmetry": "A2u (∥ c)", "relative_intensity": 32, "raman_active": false, "kinetic_energy": "O 77%, Pd 23%", "motion": "bends PdO₄ groups"}, {"frequency_cm-1": 379, "symmetry": "A1g", "relative_intensity": null, "raman_active": true, "kinetic_energy": "O 100%", "motion": "bends PdO₄ groups"}, {"frequency_cm-1": 388, "symmetry": "B2g", "relative_intensity": null, "raman_active": true, "kinetic_energy": "O 99%", "motion": "bends PdO₄ groups"}, {"frequency_cm-1": 429, "symmetry": "Eu (⊥ c)", "relative_intensity": 2, "raman_active": false, "kinetic_energy": "O 97%", "motion": "stretches Sm–O"}, {"frequency_cm-1": 582, "symmetry": "B1u", "relative_intensity": null, "raman_active": false, "kinetic_energy": "O 86%", "motion": "stretches Pd–O antisymmetrically"}, {"frequency_cm-1": 591, "symmetry": "A2u (∥ c)", "relative_intensity": 100, "raman_active": false, "kinetic_energy": "O 89%", "motion": "stretches Pd–O antisymmetrically"}, {"frequency_cm-1": 610, "symmetry": "Eg", "relative_intensity": null, "raman_active": true, "kinetic_energy": "O 100%", "motion": "stretches Pd–O antisymmetrically"}, {"frequency_cm-1": 652, "symmetry": "Eu (⊥ c)", "relative_intensity": 64, "raman_active": false, "kinetic_energy": "O 91%", "motion": "stretches Pd–O antisymmetrically"}, {"frequency_cm-1": 687, "symmetry": "A1g", "relative_intensity": null, "raman_active": true, "kinetic_energy": "O 100%", "motion": "stretches Pd–O symmetrically"}, {"frequency_cm-1": 700, "symmetry": "B2g", "relative_intensity": null, "raman_active": true, "kinetic_energy": "O 99%", "motion": "stretches Pd–O symmetrically"}]}, "ground_state": {"method": "r²SCAN", "program": "our DFT code", "energy_above_hull_meV_per_atom": 0, "magnetic_order_without_4f_moments": "none"}, "notes_on_the_results": {"notes": ["The second strongest line, at 231 cm⁻¹, is 95% as strong as the strongest, so a small error could make them change places.", "The Born charges, as means over directions and each element's atoms, are 2.84 for Ba, 4.24 for Sm, 1.11 for Pd and −2.49 for O. A line's dipole needn't follow from the mean Born charges, since their principal values run from −0.67 to 2.59 for Pd and from −3.50 to −1.87 for O."]}, "run_times": {"this_property": ["Our DFT code, r²SCAN DFPT Γ-point phonons, permittivity and Born charges with their ground state (18 atoms, 54 k-points, 96-point k-mesh for the field's response in a reduced basis): 4.4 min on 16 vCPUs (Intel Xeon)."]}}